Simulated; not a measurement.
{"formula": "Au4Ga3Sb3", "space_group": "P3m1", "property": "Mössbauer parameters", "of": {"nucleus": "197Au"}, "method": {"name": "r²SCAN", "program": "dft", "known_error": "Those of linear gold(I) were 11 to 38% too small, and those of square-planar gold(III) up to 1.9 mm/s off, most of all where the measured one is near zero."}, "notes": ["Spin–orbit coupling is left out, which can move the gradients at and beside Au and Sb. In our tests it moved some heavy elements' by next to nothing, and Bi's in Bi₂Se₃ by over half.", "The line was fitted to shifts from −1.47 to +2.45 mm/s, so one outside that range may be further off."], "caution": "Some of these results are doubtful; see the notes after them.", "structure": {"cell": {"a": 4.406, "c": 13.159}, "sites": [["Au", "1a", 0, 0, 0], ["Au", "1a", 0, 0, 0.228], ["Au", "1b", "1/3", "2/3", 0.486], ["Au", "1b", "1/3", "2/3", 0.7094], ["Ga", "1a", 0, 0, 0.4243], ["Ga", "1a", 0, 0, 0.7761], ["Ga", "1b", "1/3", "2/3", 0.2895], ["Sb", "1b", "1/3", "2/3", 0.9177], ["Sb", "1c", "2/3", "1/3", 0.1247], ["Sb", "1c", "2/3", "1/3", 0.5913]], "relaxed_in": "r²SCAN", "starting_structure": "a calculated one, made by putting other elements into a structure from the Materials Project or the Crystallography Open Database and relaxing it with the learned potential PET-OMat"}, "values": {"sites": {"Au1": {"isomer_shift_mm_per_s": null, "quadrupole_splitting_mm_per_s": 0.48, "Vzz_1e21_V_per_m2": 4.49, "asymmetry": 0, "Vzz_axis": "along c (along its bonds to Au and Ga)"}, "Au2": {"isomer_shift_mm_per_s": null, "quadrupole_splitting_mm_per_s": 0.37, "Vzz_1e21_V_per_m2": 3.53, "asymmetry": 0, "Vzz_axis": "along c (towards a neighbouring Ga)"}, "Au3": {"isomer_shift_mm_per_s": null, "quadrupole_splitting_mm_per_s": 0.12, "Vzz_1e21_V_per_m2": 1.17, "asymmetry": 0, "Vzz_axis": "along c (towards a neighbouring Ga)"}, "Au4": {"isomer_shift_mm_per_s": null, "quadrupole_splitting_mm_per_s": -0.22, "Vzz_1e21_V_per_m2": -2.07, "asymmetry": 0, "Vzz_axis": "along c (along its bonds to Au and Sb)"}}}, "ground_state": {"method": "r²SCAN", "program": "dft", "energy_above_hull_meV_per_atom": 84, "magnetic_order": "none"}, "notes_on_the_results": {"notes": ["The parameters are for atoms at rest. Velocities are for the γ ray of 77.3 keV. The splitting has the sign of eQVzz, for the ground level's tabulated quadrupole moment Q of +547 mb (Stone, IAEA, INDC(NDS)-0833, 2021). A site's number counts its element's sites in the structure's order.", "At Au1 the isomer shift comes out as +1.98 mm/s.", "At Au2 the isomer shift comes out as +3.41 mm/s.", "At Au2, a coarser mesh of k-points changes the quadrupole splitting by 0.02 mm/s.", "At Au3 the isomer shift comes out as +3.45 mm/s.", "At Au4 the isomer shift comes out as +2.59 mm/s.", "At Au4, a coarser mesh of k-points changes the quadrupole splitting by 0.01 mm/s.", "By Löwdin's projections in the DFT code, Au1's d orbitals hold 9.62 electrons, and dxy + dx²−y² − (dxz + dyz)/2 − dz² is −0.01, with z along the axis of Vzz; Au2's d orbitals hold 9.55 electrons, and dxy + dx²−y² − (dxz + dyz)/2 − dz² is −0.01, with z along the axis of Vzz; Au4's d orbitals hold 9.59 electrons, and dxy + dx²−y² − (dxz + dyz)/2 − dz² is +0.02, with z along the axis of Vzz. These counts move charge from anions to cations, so they compare only between sites with like neighbours, and to about 0.03 electron. A positive imbalance makes Vzz more positive, but uneven p orbitals, which aren't counted, often outweigh it.", "The isomer shift is against a source in Pt, from the density at the nucleus by a straight line that is fitted to the measured shifts of 12 sites. It misses those by nearly a fifth of their range, so the shift isn't given as a value."]}, "run_times": {"this_property": ["r²SCAN single point with electric field gradients (10 atoms, 2,304 k-points): 6.5 min on 4 vCPUs (Intel Xeon).", "r²SCAN single point with electric field gradients on a coarser k-mesh as a check (10 atoms, 900 k-points): 2.6 min on 4 vCPUs (Intel Xeon).", "r²SCAN single point (10 atoms, 484 k-points): 50 s on 4 vCPUs (AMD EPYC).", "Together these used 40 vCPU-minutes."]}}